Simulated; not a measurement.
{"formula": "Y2CoRh", "space_group": "P4/mmm", "property": "electric field gradients and quadrupole couplings", "method": {"name": "r²SCAN", "program": "dft", "known_error": "In our tests on 74 crystals, none a known magnet or with a U, 83 quadrupole couplings lay typically 10% from the measured ones, but small ones can be far off, and in four salts with nearly degenerate d orbitals Fe's Mössbauer splittings were mostly 1.6 to 3 times too large."}, "notes": ["The gradients are for atoms at rest. Vzz is the tensor's principal value of largest size. A coupling is the size of eQVzz/h, for the isotope's tabulated quadrupole moment Q (Stone, IAEA, INDC(NDS)-0833, 2021).", "The gradients are those of the magnetic state, whose order, uneven filling of the orbitals or slight distortion can give a site a gradient or an asymmetry that the structure's symmetry forbids. Where it makes a site's atoms differ, the largest is given. An NQR line leaves out the hyperfine field of that order, which would split it.", "The remaining notes are on the crystal's structure and ground state.", "r²SCAN puts the magnetic metals Cr, Fe and Co too low in energy beside many of their compounds, so one that has been made can seem unstable, most of all where that element is among its competing phases.", "r²SCAN can give a metal moments that are too large, or that the real one lacks, and can choose the wrong order."], "caution": "Some of these results are doubtful; see the notes after them.", "structure": {"cell": {"a": 3.401, "c": 6.819}, "sites": [["Y", "2g", 0, 0, 0.2481], ["Co", "1c", 0.5, 0.5, 0], ["Rh", "1d", 0.5, 0.5, 0.5]], "relaxed_in": "r²SCAN", "starting_structure": "a calculated one from the Alexandria database"}, "values": {"sites": {"Y": {"Vzz_1e21_V_per_m2": -0.15, "asymmetry": 0.0}, "Co": {"Vzz_1e21_V_per_m2": 0.47, "asymmetry": 0.0, "Vzz_axis": "along c", "isotope": "59Co", "quadrupole_coupling_size_MHz": 4.81, "highest_NQR_line_MHz": 1.03}, "Rh": {"Vzz_1e21_V_per_m2": -1.46, "asymmetry": 0.0}}}, "ground_state": {"method": "r²SCAN", "program": "dft", "energy_above_hull_meV_per_atom": 48, "magnetic_order": "ferrimagnetic"}, "notes_on_the_results": {"notes": ["By Löwdin's projections, Co's d orbitals hold 7.86 electrons, and dxy + dx²−y² − (dxz + dyz)/2 − dz² is 0.00, with z along the axis of Vzz. These counts move charge from anions to cations, so they compare only between sites with like neighbours, and to about 0.03 electron. A positive imbalance makes Vzz more positive, but uneven p orbitals, which aren't counted, often outweigh it.", "At Y and Rh, a coarser mesh of k-points may change the gradient by up to a quarter, or by 0.04 × 10²¹ V/m² where it is small."]}, "run_times": {"this_property": ["r²SCAN single point with electric field gradients, 2 runs (4 atoms, spin-polarised): 42 s (5,054 k-points) and 85 s (12,672 k-points) on 16 vCPUs (AMD EPYC).", "r²SCAN single point (4 atoms, 2,700 k-points, spin-polarised): 55 s on 4 vCPUs (AMD EPYC).", "Together these used 38 vCPU-minutes."]}}